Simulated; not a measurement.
{"formula": "YCrPaO6", "space_group": "P312", "property": "refractive index and optical absorption", "method": {"name": "r²SCAN by independent particles, moved to HSE06's gap, without excitons, local fields, phonons or spin–orbit coupling", "program": "dft", "known_error": "We have no test on magnets, and in our tests on 54 other crystals with direct gaps over 1.2 eV, it missed the refractive index measured below the gap by 3% on average."}, "notes": ["HSE06 can hold up moments and open a false gap in a compound that is really a metal, as many with one d electron or a mixed valence are.", "The onsets share the error of HSE06's gap. In our tests on 44 magnetic insulators of 3d metals, HSE06 missed the measured gap, mostly an edge of absorption, by 0.7 eV on average, and was usually too wide.", "The remaining notes are on the crystal's structure and ground state.", "Few compounds of Pa have been made, so a missing competing phase is likelier than usual.", "r²SCAN can choose the wrong magnetic order, or give one to a crystal that really has none."], "caution": "Some of these results are doubtful; see the notes after them.", "structure": {"cell": {"a": 5.302, "c": 4.755}, "sites": [["Y", "1a", 0, 0, 0], ["Cr", "1c", "1/3", "2/3", 0], ["Pa", "1f", "2/3", "1/3", 0.5], ["O", "6l", 0.0248, 0.3763, 0.2325]], "relaxed_in": "r²SCAN", "starting_structure": "a calculated one from the Alexandria database"}, "values": {"refractive_index_at_long_wavelengths": 2.33, "electronic_permittivity": 5.41, "refractive_index_at_589_nm": 3.39, "refractive_index_at_589_nm_by_polarisation": {"across c": 3.75, "along c": 2.55}, "birefringence_at_long_wavelengths": 0.055, "birefringence_at_589_nm": 1.198, "abbe_number": null, "onset_of_direct_absorption_at_1_per_μm_eV": 2.08, "onset_above_band_gap_eV": 0.0, "onset_of_direct_absorption_at_10_per_μm_eV": 2.09, "direct_absorption_at_589_nm_per_μm": 17, "efficiency_of_an_ideal_solar_cell_0.5_μm_thick_by_direct_absorption_percent": 20.0}, "ground_state": {"method": "r²SCAN", "program": "dft", "energy_above_hull_meV_per_atom": 238, "magnetic_order": "antiferromagnetic"}, "notes_on_the_results": {"notes": ["Every transition is moved up by 1.42 eV, which makes the least direct gap 2.08 eV, as in HSE06. That is also its band gap.", "The transition across r²SCAN's least direct gap is forbidden or nearly so: its Kane energy 2|p|²/m is under 0.01 eV. No transition at that point up to 3.0 eV higher has a mean Kane energy of 1 eV. But absorption is strong just above that gap, so the transition across the least direct gap doesn't describe the edge.", "Up to 9 eV, the mean ε₂, smoothed by 0.1 eV, has peaks of 1.6 at 2.8 eV, 1.8 at 3.5 eV, 5.8 at 5.9 eV and 4.9 at 8.0 eV.", "Light of 589 nm lies above the direct gap, so the index there is the real part of a complex one, which we haven't tested and which can change fast with the wavelength. The mean index doesn't rise from 656 nm to 486, where it is 2.62 and 2.43, so it has no Abbe number.", "Sunlight (AM1.5G) offers 12.8 mA/cm² above the band gap of 2.08 eV, of which a film 500 nm thick on a mirror, with no reflection at its front, absorbs 12.1. With only the radiative loss of a perfect absorber with that gap, a film's efficiency would be 20.0%. That is as uncertain as the absorption near the edge.", "The shift exceeds the gap that it corrects, so the strength of the absorption near the edge is uncertain. Where that absorption is strong, the index is uncertain too, even at long wavelengths. In a magnet one shift for all transitions is crude, and those within an ion's own shell, which colour many such crystals, are missing. If p, d or f levels of Pa form a band edge, spin–orbit coupling mixes them, which can brighten a weak or forbidden transition, though not one that parity forbids. r²SCAN misplaces the f levels of Pa, so the transitions from or to them are unreliable.", "The remaining notes are on the crystal's structure and ground state.", "Without a U, the gap in r²SCAN of a compound with moments on an open d shell can be several times too narrow."]}, "run_times": {"this_property": ["HSE06 single point with band energies (18 atoms, 48 k-points, bands at 4 k-points, spin-polarised): 2.0 min on 16 vCPUs (AMD EPYC).", "r²SCAN single point with independent-particle optics, 2 runs (18 atoms, 600 k-points, spin-polarised): 70 s (1 k-point for the optics, 68 empty bands) and 11 min (96 empty bands, k·p interpolation between the k-points) on 16 vCPUs.", "Together these used 3.7 vCPU-hours."]}}